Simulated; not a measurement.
{"fragment": "Cl2", "formula": "Cl2", "face": "IrAl(110)", "about": "Part of a network of reactions for the thermal atomic layer deposition of IrAl on itself. The slab was cut from the crystal at rev-vdW-DF2's lattice (a = 3.006 Å), and is 6.5 Å thick, with its lowest 50% of atoms held and Al and Ir outermost. In rev-vdW-DF2 it had the lowest surface energy, by only 1 to 3%, of 8 endings of 5 low-index faces that aren't polar, each in its smallest cell, at chemical potentials midway between those of the film's equilibria with its two neighbouring solids. In rev-vdW-DF2's tests of this slab with Cl, CO and an adatom, a finer k-mesh than the energies' moved an energy of adsorption by up to 0.04 eV (2.2%), a wider cell (where the site was the same) by 0.02 eV (1.0%), and more held layers by 0.08 eV (4.1%), where the percentages are of those energies' mean size.", "method": "Plane-wave PAW DFT. rev-vdW-DF2 made the structures and vibrations, from starts that learned potentials proposed, and r²SCAN+rVV10, optB88-vdW and RPBE are single points on those structures. optB88-vdW is close kin to rev-vdW-DF2, so their agreement shows little, and RPBE has no dispersion, so it binds large fragments too weakly. A star marks what is adsorbed. Each fragment is alone in its cell on a clean face, where a film that grows is crowded and rough. Energies are electronic, with no zero-point energy unless they say so. The slab is Al32Ir32, with its lowest 32 atoms held, in a cell of 1.02 nm² by 22.5 Å, with a dipole correction. Its k-mesh is 2×2 shifted for structures and 3×3 for energies, which are extrapolated from a Gaussian smearing of 0.2 eV. Each energy had a search for lower electronic states. rev-vdW-DF2's also tested for a magnet, and the other methods have spin only where it found one. Free molecules and solids were relaxed in rev-vdW-DF2 too, in cells and meshes of their own, and each method has one cutoff for them and the slab. Atoms count as bonded within 1.22 times the sum of their covalent radii plus 0.1 Å, and hollows of different stacking aren't told apart. Wavenumbers are with the slab held still, so by the reduced mass the stretch of a bond to one of its atoms is too low, by up to about half where that atom is much the lighter.", "search": "The learned potential PET-MAD relaxed 40 starts, which were made by docking it at random sites. Another learned potential relaxed 48 more starts. DFT relaxed 3 of the proposed structures.", "known_errors": ["Against 9 binding energies of H, O and small molecules on Ru, Rh and Ir, derived from measurements, the mean absolute error was 0.33 eV (29% of the mean size) in rev-vdW-DF2, 0.49 (43%) in r²SCAN+rVV10, 0.33 (29%) in optB88-vdW and 0.29 (25%) in RPBE. In rev-vdW-DF2, all of them were too strong. RPBE's error is mostly that of NH₃ and two alkanes, which it binds too weakly or not at all. In rev-vdW-DF2, 7 differences between them of over 0.2 eV (0.61 on average) were 25% off, and 100% had the right sign. So rev-vdW-DF2 missed our pass mark (0.2 eV and 25%, with differences under 50% off and 85% right in sign). Trends between faces are barely tested. No measured case had a halogen, a precursor or a large ligand, or was on Mo or a compound.", "A random 75 early fragments were searched again, about three times as hard and from another seed. In rev-vdW-DF2 that found a state over 0.1 eV lower (3% of a mean formation energy) in 6 of them, by at most 0.8 eV. The larger ones among them had had about 50 to 65 starts on PET-MAD, where later ones have 112."], "first_starts_that_became_something_else_on_PET-MAD": {"2 Cl*": 40}, "outcome": "No minimum was found in which it stays whole. In rev-vdW-DF2 the lowest of its starts relaxed to 2 Cl*.", "run_times": ["a search for a fragment's poses with the learned potential PET-MAD (66 atoms): 95 s on 16 vCPUs (Intel Xeon).", "relaxations with a learned potential, and not DFT (66 atoms): 6 s on one shared H100.", "rev-vdW-DF2 relaxation of a slab, 4 runs (64 to 66 atoms): 18 to 331 s each on 16 vCPUs (AMD EPYC, Intel Xeon).", "rev-vdW-DF2 single point on a slab, with a search for lower electronic states, 2 runs (64 atoms): 18 to 173 s each on 16 vCPUs (AMD EPYC).", "r²SCAN+rVV10 single point on a slab, with a search for lower electronic states (64 atoms): 67 s on 16 vCPUs (AMD EPYC).", "optB88-vdW single point on a slab, with a search for lower electronic states (64 atoms): 24 s on 16 vCPUs (AMD EPYC).", "RPBE single point on a slab, with a search for lower electronic states (64 atoms): 18 s on 16 vCPUs (AMD EPYC)."]}